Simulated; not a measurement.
{"formula": "C8H20Cu4N2O18P4", "space_group": "P-1", "property": "band gap and magnetic moments under pressure", "method": {"name": "r²SCAN+rVV10, from cells of slightly less and more volume with the shape and atoms relaxed, at 0 K", "program": "dft", "known_error": "In our tests of r²SCAN on nine mostly stiff crystals without moments, the gap's dE/d ln V was on average 1.0 eV from the measured one and its dE/dP 7 meV per GPa, though a soft crystal's error per GPa can be many times that, and those tests say nothing of a magnet's slopes."}, "notes": ["The remaining notes are on the crystal's structure and ground state.", "r²SCAN binds monovalent Cu in oxides too weakly against divalent Cu and the metal, by about 0.1 eV for each Cu atom in our test against measurement. So it makes Cu₂O unstable against CuO and Cu, though the real one is stable.", "Without a U, the gap in r²SCAN+rVV10 of a compound with moments on an open d shell can be several times too narrow.", "r²SCAN+rVV10 can choose the wrong magnetic order, or give one to a crystal that really has none."], "caution": "Some of these results are doubtful; see the notes after them.", "structure": {"cell": {"a": 6.251, "b": 7.887, "c": 10.754, "alpha": 87.47, "beta": 88.65, "gamma": 83.53}, "sites": [["N", "2i", 0.009, 0.1427, 0.4234], ["H", "2i", 0.0219, 0.6738, 0.928], ["H", "2i", 0.1671, 0.9733, 0.7025], ["H", "2i", 0.1832, 0.2358, 0.561], ["H", "2i", 0.2125, 0.2649, 0.1149], ["H", "2i", 0.2622, 0.6858, 0.4254], ["H", "2i", 0.2758, 0.3389, 0.7996], ["H", "2i", 0.3748, 0.8646, 0.9021], ["H", "2i", 0.3757, 0.8651, 0.3555], ["H", "2i", 0.3703, 0.0687, 0.8927], ["H", "2i", 0.4607, 0.3115, 0.5728], ["Cu", "1a", 0, 0, 0], ["Cu", "1e", 0.5, 0.5, 0], ["Cu", "2i", 0.0092, 0.3581, 0.3195], ["C", "2i", 0.0952, 0.9851, 0.6115], ["C", "2i", 0.1037, 0.1291, 0.5339], ["C", "2i", 0.3978, 0.7263, 0.371], ["C", "2i", 0.4165, 0.64, 0.2474], ["P", "2i", 0.1613, 0.6751, 0.1632], ["P", "2i", 0.4866, 0.4078, 0.2728], ["O", "2i", 0.0069, 0.4095, 0.7559], ["O", "2i", 0.0633, 0.2405, 0.1253], ["O", "2i", 0.0923, 0.8649, 0.1462], ["O", "2i", 0.2068, 0.5873, 0.0388], ["O", "2i", 0.2986, 0.6185, 0.664], ["O", "2i", 0.3022, 0.9734, 0.9307], ["O", "2i", 0.3111, 0.3421, 0.3561], ["O", "2i", 0.4188, 0.2963, 0.8336], ["O", "2i", 0.4924, 0.3322, 0.1418]], "relaxed_in": "r²SCAN+rVV10", "starting_structure": "a measured one from the Crystallography Open Database"}, "values": {"gap_slope_with_pressure_meV_per_GPa": null, "gap_slope_with_log_volume_eV": null, "least_direct_gap_slope_with_log_volume_eV": null, "log_moment_slope_with_log_volume": 0.02, "hydrostatic_bulk_modulus_GPa": 26.3}, "ground_state": {"method": "r²SCAN+rVV10", "program": "dft", "energy_above_hull_meV_per_atom": 198, "band_gap_eV": 1.52, "magnetic_order": "antiferromagnetic"}, "notes_on_the_results": {"notes": ["With 2% less and more volume (steps of 0.02 in ln V), and the shape and atoms relaxed, in the same magnetic order, the pressure changes by +0.56 and −0.49 GPa, which is a bulk modulus of 26.3 GPa. Each 1% of volume changes a by 0.05%, b by 0.48% and c by 0.55%, and the angles too.", "The r²SCAN+rVV10 gap changes by −67 meV when squeezed and by +52 meV when stretched. Those make no single slope. The squeezed side alone gives a dE/d ln V of 3.37 eV and the stretched side 2.58, and neither counts as a result.", "The least direct gap changes by −63 meV when squeezed and by +48 meV when stretched. Those make no single slope. The squeezed side alone gives a dE/d ln V of 3.14 eV and the stretched side 2.39, and neither counts as a result.", "The integral of the spin density's size, which is 0.08 μB per atom, changes by −0.05% when squeezed and by +0.02% when stretched, so d ln m/d ln V is 0.02."]}, "run_times": {"this_property": ["r²SCAN+rVV10 relaxation in a fixed cell, 11 runs (112 atoms, 45 k-points, spin-polarised): from 2.9 min (7 steps) to 5.9 min (5 steps) on 16 vCPUs, summing to 41 min.", "r²SCAN+rVV10 single point with band energies, 3 runs (112 atoms, 45 k-points, spin-polarised): from 2.9 min (bands at 71 k-points) to 3.3 min (bands at 70 k-points) on 16 vCPUs (AMD EPYC), summing to 9.1 min.", "Together these used 13 vCPU-hours."]}}